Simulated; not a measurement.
{"formula": "OsSi", "space_group": "P2_13", "property": "an insulator's quasiparticle gap, as photoemission measures it", "method": {"name": "a repeat of G₀W₀, starting from the crystal as relaxed in r²SCAN", "program": "VASP 6.6.1", "settings": {"start": "r²SCAN"}, "as_run": ["G₀W₀ was repeated only on a coarser k-mesh and with the smaller bases, with no estimate of the repeat's own error. The corrections for finer meshes and for the largest basis are our DFT code's in both results, and are unchecked."], "by_quantity": ["band gap, least direct gap: G₀W₀ from r²SCAN"], "the_first_calculation_in_general": "One step of many-body perturbation theory corrects a starting functional's band edges for screened exchange and correlation. Excitons, phonons and spin–orbit coupling, which usually lower absorption edges, are left out. Started from r²SCAN it averaged 0.1 eV above 24 simple solids' measured gaps, and started from HSE06 0.3, scattering by 0.2. From r²SCAN, shallow filled d levels left gaps too narrow, by 1.4 eV in CuCl and 0.5 in ZnO, probably partly because our basis is incomplete. Our DFT code calculates the quasiparticle levels. Our own scripts extrapolate them in plane waves and k-points, interpolate the corrections onto the crystal's denser bands, and for heavy atoms may estimate spin–orbit coupling from its effect in r²SCAN."}, "caution": "Some of these results are doubtful; see the notes after them.", "structure": {"cell": {"a": 4.758}, "sites": [["Os", "4a", 0.1264, 0.1264, 0.1264], ["Si", "4a", 0.4145, 0.4145, 0.4145]], "relaxed_in": "r²SCAN", "starting_structure": "a measured one from the Crystallography Open Database"}, "values": {"band_gap_by_G₀W₀_from_r²SCAN_in_eV": 0.95, "least_direct_gap_by_G₀W₀_from_r²SCAN_in_eV": 0.99, "excess_of_the_least_direct_gap_over_the_band_gap_by_G₀W₀_from_r²SCAN_in_eV": 0.05}, "notes_on_the_results": {"notes": ["VASP repeated G₀W₀ from r²SCAN on the ground state's structure, with its own PAW files, on 64 k-points. A band edge lies off that mesh, so the two codes are taken to differ there as they do on it. VASP also repeated the runs that extrapolate the basis, up to a cutoff of 260 eV in the screening, on a coarse mesh. The corrections for finer meshes and higher cutoffs are our DFT code's.", "Band gap by G₀W₀: 0.95 eV with VASP's runs in place of those of our DFT code, against 0.79 from our DFT code alone. The least direct gap is 0.99 eV, against 0.84.", "G₀W₀ was repeated only on a coarser k-mesh and with the smaller bases, with no estimate of the repeat's own error. The corrections for finer meshes and for the largest basis are our DFT code's in both results, and are unchecked."]}, "run_times": {"this_calculation": ["VASP, G₀W₀@r²SCAN quasiparticle energies with their ground state, 4 runs (8 atoms): from 42 s (4 k-points, 560 bands, 165 eV screening cutoff) to 12 min (4×4×4 k-mesh, 288 bands, 100 eV screening cutoff) on 16 vCPUs (AMD EPYC), summing to 17 min."]}}